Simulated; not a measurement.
{"formula": "KTl2YF6", "space_group": "P2_1/c", "property": "Bader charges", "method": {"name": "r²SCAN, with Bader's analysis of the density", "program": "our DFT code", "known_error": "In our tests on over 100 crystals, our DFT code's and VASP's mean charges of an element differed by 0.01 e in the median, and by about 0.3 e at most, in perchlorates, where our DFT code's match a calculation with all the electrons."}, "notes": ["A Bader charge is not an oxidation state: in a salt it's usually smaller, and in an alloy it also counts how the atoms share the space.", "Our own script averages the atoms' charges, and gives any maximum of the density on a bond between two like atoms of a non-metal or metalloid to those atoms.", "The values leave out spin–orbit coupling.", "The remaining notes are on the crystal's structure and ground state.", "The gap of a halide in r²SCAN is typically 25 to 35% too narrow, by our tests.", "With spin–orbit coupling a gap in r²SCAN is usually too narrow, so it needn't be nearer the real one than the gap without."], "values": {"mean_charges_e": {"K": 0.89, "Tl": 0.87, "Y": 2.37, "F": -0.83}, "mean_basin_volumes_Å3": {"K": 19.2, "Tl": 30.7, "Y": 12.2, "F": 17.1}}, "structure": {"cell": {"a": 6.333, "b": 6.721, "c": 11.106, "beta": 124.13}, "sites": [["K", "2a", 0, 0, 0], ["Tl", "4e", 0.2303, 0.0426, 0.7408], ["Y", "2d", 0.5, 0, 0.5], ["F", "4e", 0.1803, 0.169, 0.4702], ["F", "4e", 0.2596, 0.7368, 0.4367], ["F", "4e", 0.368, 0.0514, 0.2742]], "relaxed_in": "r²SCAN", "starting_structure": "a calculated one from the Alexandria database"}, "ground_state": {"method": "r²SCAN", "program": "our DFT code", "energy_above_hull_meV_per_atom": 45, "magnetic_order": "none"}, "run_times": {"this_property": ["Our DFT code, r²SCAN single point with Bader charges (20 atoms, 96 k-points): 21 s on 16 vCPUs (Intel Xeon)."]}}